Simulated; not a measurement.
{"material": "Sc(0001) on Ta-ended Ta₂B(001) (CuAl₂ structure)", "family": "metal films on borides", "design": {"metal": "Sc(0001)", "substrate": "Ta2B(001):Ta"}, "interface": "Sc(0001) on Ta-ended Ta₂B(001) (CuAl₂ structure)", "metal_structure": "hcp", "model": "A clean film on a clean face, at 0 K. It is strained to a common cell with at least six of its atoms to a layer, and never to a smaller one or a multiple of that, even where the two lattices match, so it usually meets the face at many different sites. The work of adhesion is the work to part them, or twice the metal's surface energy if that is less. The contact angle follows from it by the Young–Dupré equation.", "method": "r²SCAN+rVV10 with PAW at 450 eV, in the DFT code. The learned potential PET-MAD searched for the face's reconstruction and the film's placing, and DFT relaxed the lowest that it found, with the ceramic's lower half held and the film's outer layers rigid. There is no dipole correction. Each material's crystal and surface energy, and an insulator's band edges, were calculated once beforehand, and aren't among this design's timed runs.", "check_against_measurements": {"summary": "The work of adhesion was compared with published wetting, mostly read at second hand (Samsonov 1973, Passerone 2006 and 2007, and others). Nearly all is of liquid drops, whose works were divided by 0.78, the median ratio of the liquids' measured tensions to the calculated surface energies. On 18 pairs, changes were 1.21 J/m² off, against 1.36 for predicting none. All 18 were calculated to wet fully, though 13 were measured at over 90°, perhaps on oxidised faces. Each value is then twice the metal's surface energy, whatever the substrate. With one disputed pair, Cu on TiB₂, the method is no better than predicting no change. The height is unchecked. Those pairs are all on TiB₂, ZrB₂ and HfB₂, so the other borides are unchecked, as are films of Sb, Bi and compounds.", "properties": {"work of adhesion": {"bar": "missed, with an error in a change of 1.21 J/m² where at most 0.45 was allowed, and 55% of signs right where 80% were needed", "least_change_taken_as_resolved": "1.3 J/m²"}}}, "warnings": ["This face's ending names its highest atoms, or an ionic crystal's highest cation, which needn't make up its whole outer plane."], "work_of_adhesion_J_per_m2": 3.0, "work_to_part_J_per_m2": 3.44, "work_to_part_before_sides_relax_J_per_m2": 3.6, "work_to_part_by_PET_MAD_J_per_m2": 3.28, "given_back_as_sides_relax_J_per_m2": {"film": 0.08, "ceramic": 0.08}, "contact_angle_degrees": 0, "metal_surface_energy_J_per_m2": 1.5, "ceramic_surface_energy_mean_of_both_faces_J_per_m2": 3.34, "first_layer_above_highest_ceramic_atom_angstrom": 2.59, "first_layer_to_nearest_ceramic_atom": {"Sc–Ta": {"least_angstrom": 2.91, "mean_angstrom": 3.0, "film_atoms": 10, "film_atoms_near_the_least": 10, "near_means_within_angstrom": 0.35}, "Sc–B": {"least_angstrom": 3.48, "mean_angstrom": 4.15, "film_atoms": 10, "film_atoms_near_the_least": 2, "near_means_within_angstrom": 0.35}}, "in_the_top_angstrom_of_a_cell_of_the_bare_face": "4 Ta", "area_angstrom2": 100.1, "film_principal_strains": [0.0441, 0.0047], "angle_as_laid_between_film_shortest_in_plane_bond_and_face_shortest_repeat_degrees": 0.0, "k_mesh": [5, 2, 1], "crystals": ["Ta₂B is indexed in I4/mcm, with a = 5.775 Å, c = 4.853 Å, as DFT relaxed it. It started from the Crystallography Open Database's entry 1511330, which PET-MAD relaxed first."], "structure_relaxed_by_PET_MAD": {"cell_angstrom": [[5.775, 0.0, 0.0], [0.0, 17.326, 0.0], [0.0, 0.0, 29.323]], "elements": ["Ta", "Ta", "Ta", "Ta", "Ta", "Ta", "Ta", "Ta", "Ta", "Ta", "Ta", "Ta", "B", "B", "B", "B", "B", "B", "Ta", "Ta", "Ta", "Ta", "Ta", "Ta", "Ta", "Ta", "Ta", "Ta", "Ta", "Ta", "B", "B", "B", "B", "B", "B", "Ta", "Ta", "Ta", "Ta", "Ta", "Ta", "Ta", "Ta", "Ta", "Ta", "Ta", "Ta", "B", "B", "B", "B", "B", "B", "Ta", "Ta", "Ta", "Ta", "Ta", "Ta", "Ta", "Ta", "Ta", "Ta", "Ta", "Ta", "B", "B", "B", "B", "B", "B", "Sc", "Sc", "Sc", "Sc", "Sc", "Sc", "Sc", "Sc", "Sc", "Sc", "Sc", "Sc", "Sc", "Sc", "Sc", "Sc", "Sc", "Sc", "Sc", "Sc", "Sc", "Sc", "Sc", "Sc", "Sc", "Sc", "Sc", "Sc", "Sc", "Sc", "Sc", "Sc", "Sc", "Sc", "Sc", "Sc", "Sc", "Sc", "Sc", "Sc"], "positions_angstrom": [[4.706, 15.416, 13.478], [4.559, 3.856, 13.504], [4.767, 9.485, 13.426], [1.081, 13.424, 13.49], [1.022, 2.072, 13.476], [1.17, 7.717, 13.449], [1.846, 16.221, 13.468], [1.803, 4.802, 13.452], [2.043, 10.585, 13.438], [3.937, 12.644, 13.449], [3.774, 0.943, 13.464], [3.938, 6.78, 13.461], [2.888, 14.436, 12.059], [2.859, 2.873, 12.087], [2.914, 8.672, 12.046], [-0.011, 17.369, 12.458], [-0.012, 5.781, 12.228], [0.029, 11.494, 12.465], [1.885, 12.477, 11.024], [1.874, 0.932, 11.038], [1.917, 6.731, 11.004], [4.853, 13.426, 11.026], [4.822, 1.885, 11.035], [4.838, 7.686, 11.001], [3.889, 16.396, 11.027], [3.852, 4.811, 11.017], [3.904, 10.623, 11.024], [0.923, 15.448, 11.03], [0.931, 3.862, 11.013], [0.948, 9.667, 11.02], [-0.005, 0.002, 9.722], [-0.002, 5.772, 9.806], [0.008, 11.549, 9.711], [2.888, 14.437, 10.006], [2.877, 2.871, 9.951], [2.897, 8.676, 9.959], [4.812, 15.401, 8.572], [4.812, 3.85, 8.572], [4.812, 9.626, 8.572], [0.963, 13.475, 8.572], [0.963, 1.925, 8.572], [0.963, 7.7, 8.572], [1.925, 16.363, 8.572], [1.925, 4.812, 8.572], [1.925, 10.588, 8.572], [3.85, 12.513, 8.572], [3.85, 0.963, 8.572], [3.85, 6.738, 8.572], [2.888, 14.438, 7.351], [2.888, 2.888, 7.351], [2.888, 8.663, 7.351], [5.775, 17.325, 7.35], [5.775, 5.775, 7.35], [5.775, 11.55, 7.35], [1.92, 12.518, 6.147], [1.92, 0.968, 6.147], [1.92, 6.743, 6.147], [4.807, 13.47, 6.148], [4.807, 1.92, 6.148], [4.807, 7.695, 6.148], [3.855, 16.358, 6.148], [3.855, 4.808, 6.148], [3.855, 10.583, 6.148], [0.967, 15.405, 6.148], [0.967, 3.854, 6.148], [0.967, 9.63, 6.148], [5.775, 17.325, 5.5], [5.775, 5.774, 5.5], [5.775, 11.55, 5.5], [2.887, 14.438, 5.5], [2.887, 2.888, 5.5], [2.887, 8.663, 5.5], [5.827, 14.422, 16.034], [8.594, 12.634, 16.04], [5.837, 17.743, 15.81], [8.82, 16.161, 16.039], [5.917, 21.215, 16.031], [8.713, 19.644, 15.954], [5.716, 24.753, 16.023], [8.728, 22.992, 16.034], [5.808, 28.395, 15.762], [8.701, 26.372, 15.903], [6.766, 16.119, 18.662], [9.637, 14.371, 18.691], [6.784, 19.539, 18.646], [9.688, 17.842, 18.646], [6.756, 23.029, 18.676], [9.65, 21.29, 18.678], [6.751, 26.522, 18.634], [9.634, 24.772, 18.676], [6.745, 12.622, 18.658], [9.655, 28.216, 18.64], [5.83, 14.377, 21.23], [8.718, 12.644, 21.23], [5.83, 17.842, 21.23], [8.718, 16.11, 21.23], [5.83, 21.307, 21.23], [8.718, 19.575, 21.23], [5.83, 24.772, 21.23], [8.718, 23.04, 21.23], [5.83, 28.238, 21.23], [8.718, 26.505, 21.23], [6.793, 16.11, 23.823], [9.68, 14.377, 23.823], [6.793, 19.575, 23.823], [9.68, 17.842, 23.823], [6.793, 23.04, 23.823], [9.68, 21.307, 23.823], [6.793, 26.505, 23.823], [9.68, 24.772, 23.823], [6.793, 12.644, 23.823], [9.68, 28.238, 23.823]]}, "structure_relaxed_by_DFT": {"cell_angstrom": [[5.775, 0.0, 0.0], [0.0, 17.326, 0.0], [0.0, 0.0, 29.323]], "elements": ["Ta", "Ta", "Ta", "Ta", "Ta", "Ta", "Ta", "Ta", "Ta", "Ta", "Ta", "Ta", "B", "B", "B", "B", "B", "B", "Ta", "Ta", "Ta", "Ta", "Ta", "Ta", "Ta", "Ta", "Ta", "Ta", "Ta", "Ta", "B", "B", "B", "B", "B", "B", "Ta", "Ta", "Ta", "Ta", "Ta", "Ta", "Ta", "Ta", "Ta", "Ta", "Ta", "Ta", "B", "B", "B", "B", "B", "B", "Ta", "Ta", "Ta", "Ta", "Ta", "Ta", "Ta", "Ta", "Ta", "Ta", "Ta", "Ta", "B", "B", "B", "B", "B", "B", "Sc", "Sc", "Sc", "Sc", "Sc", "Sc", "Sc", "Sc", "Sc", "Sc", "Sc", "Sc", "Sc", "Sc", "Sc", "Sc", "Sc", "Sc", "Sc", "Sc", "Sc", "Sc", "Sc", "Sc", "Sc", "Sc", "Sc", "Sc", "Sc", "Sc", "Sc", "Sc", "Sc", "Sc", "Sc", "Sc", "Sc", "Sc", "Sc", "Sc"], "positions_angstrom": [[4.732, 15.358, 13.403], [4.656, 3.832, 13.395], [4.753, 9.509, 13.391], [1.053, 13.487, 13.401], [1.028, 2.062, 13.419], [1.091, 7.731, 13.364], [1.893, 16.26, 13.392], [1.884, 4.816, 13.377], [2.028, 10.572, 13.393], [3.88, 12.597, 13.372], [3.764, 0.948, 13.407], [3.884, 6.762, 13.383], [2.887, 14.435, 12.078], [2.876, 2.881, 12.095], [2.901, 8.667, 12.074], [-0.015, 17.346, 12.388], [-0.006, 5.778, 12.256], [0.025, 11.519, 12.374], [1.904, 12.482, 10.991], [1.897, 0.937, 11.001], [1.919, 6.72, 10.966], [4.847, 13.449, 10.98], [4.829, 1.904, 10.997], [4.832, 7.689, 10.977], [3.872, 16.392, 10.996], [3.856, 4.827, 10.975], [3.882, 10.613, 10.988], [0.93, 15.426, 10.985], [0.942, 3.858, 10.985], [0.948, 9.644, 10.983], [-0.003, 0.003, 9.738], [-0.001, 5.774, 9.77], [0.004, 11.548, 9.733], [2.887, 14.439, 9.925], [2.885, 2.877, 9.905], [2.891, 8.671, 9.906], [4.812, 15.401, 8.572], [4.812, 3.85, 8.572], [4.812, 9.626, 8.572], [0.963, 13.475, 8.572], [0.963, 1.925, 8.572], [0.963, 7.7, 8.572], [1.925, 16.363, 8.572], [1.925, 4.812, 8.572], [1.925, 10.588, 8.572], [3.85, 12.513, 8.572], [3.85, 0.963, 8.572], [3.85, 6.738, 8.572], [2.888, 14.438, 7.351], [2.888, 2.888, 7.351], [2.888, 8.663, 7.351], [5.775, 17.325, 7.35], [5.775, 5.775, 7.35], [5.775, 11.55, 7.35], [1.92, 12.518, 6.147], [1.92, 0.968, 6.147], [1.92, 6.743, 6.147], [4.807, 13.47, 6.148], [4.807, 1.92, 6.148], [4.807, 7.695, 6.148], [3.855, 16.358, 6.148], [3.855, 4.808, 6.148], [3.855, 10.583, 6.148], [0.967, 15.405, 6.148], [0.967, 3.854, 6.148], [0.967, 9.63, 6.148], [5.775, 17.325, 5.5], [5.775, 5.774, 5.5], [5.775, 11.55, 5.5], [2.887, 14.438, 5.5], [2.887, 2.888, 5.5], [2.887, 8.663, 5.5], [5.839, 14.425, 16.065], [8.649, 12.65, 16.097], [5.865, 17.791, 15.839], [8.822, 16.174, 16.083], [5.933, 21.263, 16.033], [8.752, 19.625, 15.99], [5.734, 24.833, 16.052], [8.719, 23.049, 16.057], [5.828, 28.366, 15.856], [8.701, 26.48, 16.002], [6.736, 16.133, 18.635], [9.6, 14.38, 18.683], [6.752, 19.552, 18.603], [9.656, 17.869, 18.626], [6.717, 23.058, 18.65], [9.62, 21.315, 18.654], [6.717, 26.548, 18.64], [9.589, 24.793, 18.671], [6.7, 12.636, 18.648], [9.623, 28.234, 18.654], [5.824, 14.383, 21.208], [8.712, 12.65, 21.208], [5.824, 17.848, 21.208], [8.712, 16.115, 21.208], [5.824, 21.313, 21.208], [8.712, 19.58, 21.208], [5.824, 24.778, 21.208], [8.712, 23.046, 21.208], [5.824, 28.243, 21.208], [8.712, 26.511, 21.208], [6.786, 16.115, 23.8], [9.674, 14.383, 23.8], [6.786, 19.58, 23.8], [9.674, 17.848, 23.8], [6.786, 23.046, 23.8], [9.674, 21.313, 23.8], [6.786, 26.511, 23.8], [9.674, 24.778, 23.8], [6.786, 12.65, 23.8], [9.674, 28.243, 23.8]]}, "work_of_adhesion_is_capped": "The calculated work to part is larger than the metal's own work of cohesion, so the work of adhesion is the latter. The work to part is the interface's, and a margin of under about 0.1 J/m² doesn't settle which would break first.", "run_times": ["search of a film's placings with PET-MAD (112 atoms): 79 s on 16 vCPUs (AMD EPYC).", "r²SCAN+rVV10 relaxation of a slab, 5 runs (40 to 112 atoms): 35 to 650 s each on 16 vCPUs (AMD EPYC)."]}